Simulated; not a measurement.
{"formula": "Ag2CdSnSeS3", "space_group": "Cm", "property": "point defect", "of": {"defect": "S vacancy", "site": ["S", "4b", 0.3681, 0.261, 0.2417]}, "method": {"name": "HSE06 supercell at one k-point, with the atoms held where r²SCAN+rVV10 left them after a search in PBEsol, and corrected for its size", "program": "VASP 6.6.1, with our DFT code for the band gap and the permittivities, our DFT code for the step to the valence-band top, and pydefect 0.10.1 for the correction", "known_error": "Seven anion vacancies' levels were 0.5 eV from measured ones on average. Any check of this hybrid's levels against measurement, here or in the notes, used r²SCAN's step from the supercell's highest filled level to the valence-band top. None was repeated with the hybrid's own step, which is used here. That step is calculated in our DFT code, and is taken to be the same in VASP."}, "notes": ["Charges from +2 to 0 were calculated, in a supercell of 48 atoms whose images lie 10.9 Å apart. There, at one mean-value k-point, away from Γ, VASP relaxed eight defect structures with PBEsol, and then, with r²SCAN+rVV10, the best at each charge that the defect held. A relaxation stops, often at its first step in the second functional, once it is predicted to gain under 4 meV more in the first or 8 meV in the second, and that gain is counted. One that runs out of steps may have up to 50 meV left. The size correction (after Kumagai and Oba) uses a static permittivity of 9.0 to 10.1 by axis, from our DFT code's perturbation theory with r²SCAN. That functional gives this crystal a direct gap of only 0.52 eV, so the permittivity is a rough one, from a coarse k-mesh that avoids the points of high symmetry. Of two sites it is on the one that is lowest at a charge of +2, by 0.13 eV in PBEsol. Its other charges were started only there, and on another site its levels may differ.", "Only the nearest neighbours are listed, so longer bonds may be left out.", "The remaining notes are on the crystal's structure and ground state.", "r²SCAN+rVV10 puts Cu's and Ag's filled d levels too high, so such a compound's gap is typically 0.6 to 1.1 eV too narrow, and can close."], "caution": "Some of these results are doubtful; see the notes after them.", "values": {"host_band_gap_eV": 1.13, "stable_charges": [2, 0], "further_charges_may_be_stable": true, "transition_levels": [{"charges": "+2/0", "above_valence_band_eV": 0.24, "below_conduction_band_eV": 0.88}]}, "structure": {"cell": {"a": 8.214, "b": 8.092, "c": 7.252, "beta": 124.16}, "sites": [["Ag", "4b", 0, 0.2295, 0], ["Cd", "2a", 0.4849, 0, 0.481], ["Sn", "2a", 0.9853, 0, 0.4856], ["Se", "2a", 0.3576, 0, 0.7452], ["S", "2a", 0.8603, 0, 0.7182], ["S", "4b", 0.3681, 0.261, 0.2417]], "relaxed_in": "r²SCAN+rVV10", "starting_structure": "a calculated one from the Open Quantum Materials Database"}, "ground_state": {"method": "r²SCAN+rVV10", "program": "our DFT code", "energy_above_hull_meV_per_atom": 23, "magnetic_order": "none"}, "notes_on_the_results": {"notes": ["VASP then ran HSE06 on four of the defect's structures and on the perfect cell, with the atoms held. Those are the states that were stable in r²SCAN or might become so, and the hybrid hasn't tested any other charge. The valence-band top is the perfect cell's highest level, moved by HSE06's own step from its k-point to the true top, and the gap of 1.1 eV is HSE06's by our DFT code. These values leave out spin–orbit coupling, which hardly changes the ground state's gap. The step from the perfect cell's highest filled level to the valence-band top is 0.20 eV, by two HSE06 runs in our DFT code on r²SCAN+rVV10's structures: the perfect supercell at its one k-point, and the crystal's own cell on a k-mesh. Having only one k-point shifts that level, usually downwards through the exact exchange, and counting the step from it cancels that error.", "As the Fermi level rises through the gap, the defect's charge seems to go from +2 to 0. (+2/0) lies 0.24 eV above the valence-band top and 0.88 eV below the conduction-band bottom. It takes more than one electron at once (negative U), and there the charge +1 lies 0.36 eV higher. No negative state was found to be stable in the gap.", "Counting from the valence-band top, the study from r²SCAN+rVV10's energies, in the same gap, has (+2/0) at 0.21 eV.", "At a charge of +2, one Sn atom nearby moves 1.2 Å away from the site, and then has 2 S at 2.39 Å and 1 Se at 2.51 Å. At a charge of 0, its nearest Sn (at first 2.43 Å away) moves about 0.6 Å inwards, its 2 nearest Ag (at first 2.52 Å away) move about 0.65 Å outwards, and its nearest Cd (at first 2.55 Å away) moves about 0.7 Å outwards.", "No run was made at a negative charge, since the search stops where PBEsol shows no level of the defect's own for more electrons, so such a state isn't ruled out. That near the valence-band top, and at so high a charge, (+2/0) may not lie in the gap at all, given the error of the correction for the cell's size.", "The study in r²SCAN has these doubts, which the hybrid hasn't tested. A separate search, for the crystal's doping limits, found this defect lower, with a formation energy at the valence-band top of 2.59 eV at a charge of −1, though perhaps on another site. So a stable charge or a level may be missing or wrong here."]}, "run_times": {"this_property": ["Our DFT code, r²SCAN single point, 2 runs (8 atoms): 11 s (60 k-points) and 22 s (180 k-points) on 4 vCPUs (AMD EPYC).", "Our DFT code, r²SCAN single point with band energies (8 atoms, 128 k-points, bands at 172 k-points): 14 s on 16 vCPUs (AMD EPYC).", "Our DFT code, r²SCAN single point with band energies, 2 runs (8 atoms): 13 s (100 k-points, bands at 4 k-points) and 18 s (128 k-points, bands at 5 k-points) on 4 vCPUs (AMD EPYC).", "Our DFT code, HSE06 single point with band energies (8 atoms, 75 k-points, bands at 1 k-point): 82 s on 16 vCPUs (AMD EPYC).", "Our DFT code, r²SCAN DFPT permittivity and Born charges with their ground state (8 atoms, 45 k-points): 95 s on 16 vCPUs (AMD EPYC).", "Our DFT code, r²SCAN DFPT Γ-point phonons with their ground state (8 atoms, 45 k-points): 7.3 min on 16 vCPUs (AMD EPYC).", "pydefect, finite-size charge corrections, 14 runs: 2 to 3 s each on 4 vCPUs, summing to 33 s.", "Our DFT code, HSE06 single point of the perfect supercell for the step to the valence-band top (48 atoms, 1 k-point): 32 s on 16 vCPUs (Intel Xeon).", "Our DFT code, HSE06 single point with band edges for the step to the valence-band top (8 atoms, 125 k-points): 37 s on 16 vCPUs (Intel Xeon).", "Its runs, timed or not, include those on the perfect crystal, and the semilocal search for the defect's structures."]}}